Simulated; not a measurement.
{"series": "on β-Si₃N₄(0001) with 6.0 NH₂ and 6.0 NH per nm²: first HfL₄ binds at N–H and loses L as HL; then NH₃ replaces the grafted group's L with NH₂, releasing HL (twice); and in this step NH₃ replaces the grafted group's L with NH₂, releasing HL", "what_changes": "the ligand L", "about": "These values are gathered from the members' own records, and the series may have further members that aren't given here. A pair of members is compared in the methods that have both. The methods disagree on it if two put it in opposite orders, each by more than any stated margin, and it's otherwise too close to tell if one is within that margin. Signs are counted likewise. A percentage is null where the mean size is within the margin. Agreement between methods doesn't show that they're right.", "quantities": [{"quantity": "the barrier from the lowest earlier minimum on the surface to the saddle, in eV", "methods_and_checks": ["Plane-wave PAW DFT on slabs in the DFT code, with no zero-point terms. A learned potential proposed the structures, r²SCAN+rVV10 converged them, and any other method is a single point on those. This sort of step missed our check against measurements. Against 4 measured apparent activation energies, of silanes with silica's OH and of water with Al–CH₃, with zero-point terms added, r²SCAN+rVV10 was off by 0.27 eV on average (31% of their mean size), and too low in 2. On the same structures the error was 0.26 eV (30%) in HSE06-D3(BJ), 0.28 eV (33%) in rev-vdW-DF2, 0.48 eV (56%) in RPBE. Of 5 differences over 0.3 eV between those cases, r²SCAN+rVV10 had the right sign in 3, and was off by 0.45 eV (55%) on average. One reference was measured in supercritical CO₂, and one is our slope through two measured rates. No barrier of a metal precursor, or on a nitride, was checked. As a rough test of energies, one molecule's ligand exchanges in r²SCAN+rVV10 released this share of a whole cycle's measured heat, which includes the film's condensation: 72% for Al₂O₃. RPBE has no dispersion term, so can put a state that dispersion binds, as it does a large adsorbed molecule, far too high. The methods' agreement is therefore also counted without it."], "members": [{"member": "Cl", "r²SCAN+rVV10": 0.84, "HSE06-D3(BJ)": 0.9, "rev-vdW-DF2": 0.85, "RPBE": 1.04, "ωB97M-V": 0.82}, {"member": "NEtMe", "note": "Its own record lists a doubt.", "r²SCAN+rVV10": 0.82, "HSE06-D3(BJ)": 0.84, "rev-vdW-DF2": 0.8, "RPBE": 0.66, "ωB97M-V": 0.94}, {"member": "NMe₂", "note": "Its own record lists a doubt.", "r²SCAN+rVV10": 0.88, "HSE06-D3(BJ)": 0.88, "rev-vdW-DF2": 0.83, "RPBE": 0.74, "ωB97M-V": 1.02}], "agreement": {"margin": 0.03, "all methods but RPBE": {"on_each_member's_sign": {"agree": 3, "disagree": 0}, "on_each_pair's_order": {"agree": 0, "disagree": 1, "too_close_to_tell": 2}}, "all methods": {"on_each_member's_sign": {"agree": 3, "disagree": 0}, "on_each_pair's_order": {"agree": 0, "disagree": 2, "too_close_to_tell": 1}}, "HSE06-D3(BJ) against r²SCAN+rVV10": {"on_each_member's_sign": {"agree": 3, "disagree": 0}, "on_each_pair's_order": {"agree": 1, "disagree": 0, "too_close_to_tell": 2}, "mean_difference": 0.0267, "mean_absolute_difference_as_percent_of_the_mean_size": 3.1, "mean_absolute_difference_in_changes_between_members_as_percent_of_their_mean_size": 100.0}, "rev-vdW-DF2 against r²SCAN+rVV10": {"on_each_member's_sign": {"agree": 3, "disagree": 0}, "on_each_pair's_order": {"agree": 0, "disagree": 0, "too_close_to_tell": 3}, "mean_difference": -0.02, "mean_absolute_difference_as_percent_of_the_mean_size": 3.1, "mean_absolute_difference_in_changes_between_members_as_percent_of_their_mean_size": 100.0}, "ωB97M-V against r²SCAN+rVV10": {"on_each_member's_sign": {"agree": 3, "disagree": 0}, "on_each_pair's_order": {"agree": 2, "disagree": 0, "too_close_to_tell": 1}, "mean_difference": 0.08, "mean_absolute_difference_as_percent_of_the_mean_size": 11.0, "mean_absolute_difference_in_changes_between_members_as_percent_of_their_mean_size": 266.7}, "RPBE against r²SCAN+rVV10": {"on_each_member's_sign": {"agree": 3, "disagree": 0}, "on_each_pair's_order": {"agree": 1, "disagree": 1, "too_close_to_tell": 1}, "mean_difference": -0.0333, "mean_absolute_difference_as_percent_of_the_mean_size": 19.7, "mean_absolute_difference_in_changes_between_members_as_percent_of_their_mean_size": 600.0}}}, {"quantity": "the largest rise on the whole way from the reactants to the products, any desorption included, in eV", "methods_and_checks": ["Plane-wave PAW DFT on slabs in the DFT code, with no zero-point terms. A learned potential proposed the structures, r²SCAN+rVV10 converged them, and any other method is a single point on those. This sort of step missed our check against measurements. Against 4 measured apparent activation energies, of silanes with silica's OH and of water with Al–CH₃, with zero-point terms added, r²SCAN+rVV10 was off by 0.27 eV on average (31% of their mean size), and too low in 2. On the same structures the error was 0.26 eV (30%) in HSE06-D3(BJ), 0.28 eV (33%) in rev-vdW-DF2, 0.48 eV (56%) in RPBE. Of 5 differences over 0.3 eV between those cases, r²SCAN+rVV10 had the right sign in 3, and was off by 0.45 eV (55%) on average. One reference was measured in supercritical CO₂, and one is our slope through two measured rates. No barrier of a metal precursor, or on a nitride, was checked. As a rough test of energies, one molecule's ligand exchanges in r²SCAN+rVV10 released this share of a whole cycle's measured heat, which includes the film's condensation: 72% for Al₂O₃. RPBE has no dispersion term, so can put a state that dispersion binds, as it does a large adsorbed molecule, far too high. The methods' agreement is therefore also counted without it."], "members": [{"member": "Cl", "r²SCAN+rVV10": 2.1, "HSE06-D3(BJ)": 2.14, "rev-vdW-DF2": 1.99, "RPBE": 1.69, "ωB97M-V": 2.07}, {"member": "NEtMe", "note": "Its own record lists a doubt.", "r²SCAN+rVV10": 0.87, "HSE06-D3(BJ)": 0.84, "rev-vdW-DF2": 0.8, "RPBE": 0.66, "ωB97M-V": 0.94}, {"member": "NMe₂", "note": "Its own record lists a doubt.", "r²SCAN+rVV10": 1.05, "HSE06-D3(BJ)": 0.98, "rev-vdW-DF2": 0.91, "RPBE": 0.74, "ωB97M-V": 1.05}], "agreement": {"margin": 0.03, "all methods but RPBE": {"on_each_member's_sign": {"agree": 3, "disagree": 0}, "on_each_pair's_order": {"agree": 3, "disagree": 0}}, "all methods": {"on_each_member's_sign": {"agree": 3, "disagree": 0}, "on_each_pair's_order": {"agree": 3, "disagree": 0}}, "HSE06-D3(BJ) against r²SCAN+rVV10": {"on_each_member's_sign": {"agree": 3, "disagree": 0}, "on_each_pair's_order": {"agree": 3, "disagree": 0}, "mean_difference": -0.02, "mean_absolute_difference_as_percent_of_the_mean_size": 3.5, "mean_absolute_difference_in_changes_between_members_as_percent_of_their_mean_size": 8.9}, "rev-vdW-DF2 against r²SCAN+rVV10": {"on_each_member's_sign": {"agree": 3, "disagree": 0}, "on_each_pair's_order": {"agree": 3, "disagree": 0}, "mean_difference": -0.107, "mean_absolute_difference_as_percent_of_the_mean_size": 8.0, "mean_absolute_difference_in_changes_between_members_as_percent_of_their_mean_size": 5.7}, "ωB97M-V against r²SCAN+rVV10": {"on_each_member's_sign": {"agree": 3, "disagree": 0}, "on_each_pair's_order": {"agree": 3, "disagree": 0}, "mean_difference": 0.0133, "mean_absolute_difference_as_percent_of_the_mean_size": 2.5, "mean_absolute_difference_in_changes_between_members_as_percent_of_their_mean_size": 8.1}, "RPBE against r²SCAN+rVV10": {"on_each_member's_sign": {"agree": 3, "disagree": 0}, "on_each_pair's_order": {"agree": 3, "disagree": 0}, "mean_difference": -0.31, "mean_absolute_difference_as_percent_of_the_mean_size": 23.1, "mean_absolute_difference_in_changes_between_members_as_percent_of_their_mean_size": 16.3}}}, {"quantity": "the saddle's energy from the gas, in eV", "methods_and_checks": ["Plane-wave PAW DFT on slabs in the DFT code, with no zero-point terms. A learned potential proposed the structures, r²SCAN+rVV10 converged them, and any other method is a single point on those. This sort of step missed our check against measurements. Against 4 measured apparent activation energies, of silanes with silica's OH and of water with Al–CH₃, with zero-point terms added, r²SCAN+rVV10 was off by 0.27 eV on average (31% of their mean size), and too low in 2. On the same structures the error was 0.26 eV (30%) in HSE06-D3(BJ), 0.28 eV (33%) in rev-vdW-DF2, 0.48 eV (56%) in RPBE. Of 5 differences over 0.3 eV between those cases, r²SCAN+rVV10 had the right sign in 3, and was off by 0.45 eV (55%) on average. One reference was measured in supercritical CO₂, and one is our slope through two measured rates. No barrier of a metal precursor, or on a nitride, was checked. As a rough test of energies, one molecule's ligand exchanges in r²SCAN+rVV10 released this share of a whole cycle's measured heat, which includes the film's condensation: 72% for Al₂O₃. RPBE has no dispersion term, so can put a state that dispersion binds, as it does a large adsorbed molecule, far too high. The methods' agreement is therefore also counted without it."], "members": [{"member": "Cl", "r²SCAN+rVV10": 0.35, "HSE06-D3(BJ)": 0.41, "rev-vdW-DF2": 0.4, "RPBE": 0.86, "ωB97M-V": 0.35}, {"member": "NEtMe", "note": "Its own record lists a doubt.", "r²SCAN+rVV10": 0.23, "HSE06-D3(BJ)": 0.24, "rev-vdW-DF2": 0.27, "RPBE": 0.59, "ωB97M-V": 0.38}, {"member": "NMe₂", "note": "Its own record lists a doubt.", "r²SCAN+rVV10": 0.15, "HSE06-D3(BJ)": 0.14, "rev-vdW-DF2": 0.14, "RPBE": 0.3, "ωB97M-V": 0.34}], "agreement": {"margin": 0.03, "all methods but RPBE": {"on_each_member's_sign": {"agree": 3, "disagree": 0}, "on_each_pair's_order": {"agree": 1, "disagree": 0, "too_close_to_tell": 2}}, "all methods": {"on_each_member's_sign": {"agree": 3, "disagree": 0}, "on_each_pair's_order": {"agree": 1, "disagree": 0, "too_close_to_tell": 2}}, "HSE06-D3(BJ) against r²SCAN+rVV10": {"on_each_member's_sign": {"agree": 3, "disagree": 0}, "on_each_pair's_order": {"agree": 3, "disagree": 0}, "mean_difference": 0.02, "mean_absolute_difference_as_percent_of_the_mean_size": 11.0, "mean_absolute_difference_in_changes_between_members_as_percent_of_their_mean_size": 35.0}, "rev-vdW-DF2 against r²SCAN+rVV10": {"on_each_member's_sign": {"agree": 3, "disagree": 0}, "on_each_pair's_order": {"agree": 3, "disagree": 0}, "mean_difference": 0.0267, "mean_absolute_difference_as_percent_of_the_mean_size": 13.7, "mean_absolute_difference_in_changes_between_members_as_percent_of_their_mean_size": 30.0}, "ωB97M-V against r²SCAN+rVV10": {"on_each_member's_sign": {"agree": 3, "disagree": 0}, "on_each_pair's_order": {"agree": 1, "disagree": 0, "too_close_to_tell": 2}, "mean_difference": 0.113, "mean_absolute_difference_as_percent_of_the_mean_size": 46.6, "mean_absolute_difference_in_changes_between_members_as_percent_of_their_mean_size": 95.0}, "RPBE against r²SCAN+rVV10": {"on_each_member's_sign": {"agree": 3, "disagree": 0}, "on_each_pair's_order": {"agree": 3, "disagree": 0}, "mean_difference": 0.34, "mean_absolute_difference_as_percent_of_the_mean_size": 139.7, "mean_absolute_difference_in_changes_between_members_as_percent_of_their_mean_size": 180.0}}}, {"quantity": "the adsorption energy, in eV", "methods_and_checks": ["Plane-wave PAW DFT on slabs in the DFT code, with no zero-point terms. A learned potential proposed the structures, r²SCAN+rVV10 converged them, and any other method is a single point on those. This sort of step missed our check against measurements. Against 4 measured apparent activation energies, of silanes with silica's OH and of water with Al–CH₃, with zero-point terms added, r²SCAN+rVV10 was off by 0.27 eV on average (31% of their mean size), and too low in 2. On the same structures the error was 0.26 eV (30%) in HSE06-D3(BJ), 0.28 eV (33%) in rev-vdW-DF2, 0.48 eV (56%) in RPBE. Of 5 differences over 0.3 eV between those cases, r²SCAN+rVV10 had the right sign in 3, and was off by 0.45 eV (55%) on average. One reference was measured in supercritical CO₂, and one is our slope through two measured rates. No barrier of a metal precursor, or on a nitride, was checked. As a rough test of energies, one molecule's ligand exchanges in r²SCAN+rVV10 released this share of a whole cycle's measured heat, which includes the film's condensation: 72% for Al₂O₃. RPBE has no dispersion term, so can put a state that dispersion binds, as it does a large adsorbed molecule, far too high. The methods' agreement is therefore also counted without it."], "members": [{"member": "Cl", "r²SCAN+rVV10": -0.49, "HSE06-D3(BJ)": -0.49, "rev-vdW-DF2": -0.46, "RPBE": -0.18, "ωB97M-V": -0.47}, {"member": "NEtMe", "note": "Its own record lists a doubt.", "r²SCAN+rVV10": -0.59, "HSE06-D3(BJ)": -0.6, "rev-vdW-DF2": -0.53, "RPBE": -0.07, "ωB97M-V": -0.56}, {"member": "NMe₂", "note": "Its own record lists a doubt. In its adsorbed state a bond of the surface's own has already changed.", "r²SCAN+rVV10": -0.73, "HSE06-D3(BJ)": -0.75, "rev-vdW-DF2": -0.69, "RPBE": -0.45, "ωB97M-V": -0.69}], "agreement": {"margin": 0.03, "all methods but RPBE": {"on_each_member's_sign": {"agree": 3, "disagree": 0}, "on_each_pair's_order": {"agree": 3, "disagree": 0}}, "all methods": {"on_each_member's_sign": {"agree": 3, "disagree": 0}, "on_each_pair's_order": {"agree": 2, "disagree": 1}}, "HSE06-D3(BJ) against r²SCAN+rVV10": {"on_each_member's_sign": {"agree": 3, "disagree": 0}, "on_each_pair's_order": {"agree": 3, "disagree": 0}, "mean_difference": -0.01, "mean_absolute_difference_as_percent_of_the_mean_size": 1.7, "mean_absolute_difference_in_changes_between_members_as_percent_of_their_mean_size": 8.3}, "rev-vdW-DF2 against r²SCAN+rVV10": {"on_each_member's_sign": {"agree": 3, "disagree": 0}, "on_each_pair's_order": {"agree": 3, "disagree": 0}, "mean_difference": 0.0433, "mean_absolute_difference_as_percent_of_the_mean_size": 7.2, "mean_absolute_difference_in_changes_between_members_as_percent_of_their_mean_size": 12.5}, "ωB97M-V against r²SCAN+rVV10": {"on_each_member's_sign": {"agree": 3, "disagree": 0}, "on_each_pair's_order": {"agree": 3, "disagree": 0}, "mean_difference": 0.03, "mean_absolute_difference_as_percent_of_the_mean_size": 5.0, "mean_absolute_difference_in_changes_between_members_as_percent_of_their_mean_size": 8.3}, "RPBE against r²SCAN+rVV10": {"on_each_member's_sign": {"agree": 3, "disagree": 0}, "on_each_pair's_order": {"agree": 2, "disagree": 1}, "mean_difference": 0.37, "mean_absolute_difference_as_percent_of_the_mean_size": 61.3, "mean_absolute_difference_in_changes_between_members_as_percent_of_their_mean_size": 100.0}}}, {"quantity": "the reaction energy, in eV", "methods_and_checks": ["Plane-wave PAW DFT on slabs in the DFT code, with no zero-point terms. A learned potential proposed the structures, r²SCAN+rVV10 converged them, and any other method is a single point on those. This sort of step missed our check against measurements. Against 4 measured apparent activation energies, of silanes with silica's OH and of water with Al–CH₃, with zero-point terms added, r²SCAN+rVV10 was off by 0.27 eV on average (31% of their mean size), and too low in 2. On the same structures the error was 0.26 eV (30%) in HSE06-D3(BJ), 0.28 eV (33%) in rev-vdW-DF2, 0.48 eV (56%) in RPBE. Of 5 differences over 0.3 eV between those cases, r²SCAN+rVV10 had the right sign in 3, and was off by 0.45 eV (55%) on average. One reference was measured in supercritical CO₂, and one is our slope through two measured rates. No barrier of a metal precursor, or on a nitride, was checked. As a rough test of energies, one molecule's ligand exchanges in r²SCAN+rVV10 released this share of a whole cycle's measured heat, which includes the film's condensation: 72% for Al₂O₃. RPBE has no dispersion term, so can put a state that dispersion binds, as it does a large adsorbed molecule, far too high. The methods' agreement is therefore also counted without it."], "members": [{"member": "Cl", "r²SCAN+rVV10": 1.6, "HSE06-D3(BJ)": 1.63, "rev-vdW-DF2": 1.52, "RPBE": 1.5, "ωB97M-V": 1.61}, {"member": "NEtMe", "note": "Its own record lists a doubt. In RPBE another of its products lies lower.", "r²SCAN+rVV10": 0.18, "HSE06-D3(BJ)": 0.16, "rev-vdW-DF2": 0.17, "RPBE": -0.33, "ωB97M-V": 0.18}, {"member": "NMe₂", "note": "Its own record lists a doubt. In RPBE another of its products lies lower.", "r²SCAN+rVV10": 0.15, "HSE06-D3(BJ)": 0.13, "rev-vdW-DF2": 0.14, "RPBE": -0.22, "ωB97M-V": 0.14}], "agreement": {"margin": 0.03, "all methods but RPBE": {"on_each_member's_sign": {"agree": 3, "disagree": 0}, "on_each_pair's_order": {"agree": 2, "disagree": 0, "too_close_to_tell": 1}}, "all methods": {"on_each_member's_sign": {"agree": 1, "disagree": 2}, "on_each_pair's_order": {"agree": 2, "disagree": 1}}, "HSE06-D3(BJ) against r²SCAN+rVV10": {"on_each_member's_sign": {"agree": 3, "disagree": 0}, "on_each_pair's_order": {"agree": 2, "disagree": 0, "too_close_to_tell": 1}, "mean_difference": -0.00333, "mean_absolute_difference_as_percent_of_the_mean_size": 3.6, "mean_absolute_difference_in_changes_between_members_as_percent_of_their_mean_size": 3.4}, "rev-vdW-DF2 against r²SCAN+rVV10": {"on_each_member's_sign": {"agree": 3, "disagree": 0}, "on_each_pair's_order": {"agree": 2, "disagree": 0, "too_close_to_tell": 1}, "mean_difference": -0.0333, "mean_absolute_difference_as_percent_of_the_mean_size": 5.2, "mean_absolute_difference_in_changes_between_members_as_percent_of_their_mean_size": 4.8}, "ωB97M-V against r²SCAN+rVV10": {"on_each_member's_sign": {"agree": 3, "disagree": 0}, "on_each_pair's_order": {"agree": 2, "disagree": 0, "too_close_to_tell": 1}, "mean_difference": 0.0, "mean_absolute_difference_as_percent_of_the_mean_size": 1.0, "mean_absolute_difference_in_changes_between_members_as_percent_of_their_mean_size": 1.4}, "RPBE against r²SCAN+rVV10": {"on_each_member's_sign": {"agree": 1, "disagree": 2}, "on_each_pair's_order": {"agree": 2, "disagree": 0, "too_close_to_tell": 1}, "mean_difference": -0.327, "mean_absolute_difference_as_percent_of_the_mean_size": 50.8, "mean_absolute_difference_in_changes_between_members_as_percent_of_their_mean_size": 28.3}}}]}